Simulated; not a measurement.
{"formula": "Cu2CdSiTeSe3", "space_group": "Cm", "property": "piezoelectric response", "method": {"name": "r²SCAN, from the Berry phases and stresses of strained cells, the Born charges and the vibrations at Γ, at 0 K", "program": "dft", "known_error": "In our tests of r²SCAN on three crystals like wurtzite, d₃₃ was 2 to 20% from the measured one, and a soft crystal's coefficients, or those whose electrons' and atoms' parts largely cancel, can be much further off."}, "notes": ["The coefficients are the independent ones of one domain, in Voigt's notation, with x along a and y in the plane of a and b. e is for a held strain, and d for a free crystal.", "The values leave out spin–orbit coupling.", "The remaining notes are on the crystal's structure and ground state.", "r²SCAN puts Cu's and Ag's filled d levels too high, so such a compound's gap is typically 0.6 to 1.1 eV too narrow, and can close."], "caution": "Some of these results are doubtful; see the notes after them.", "values": {"largest_longitudinal_e_C_per_m2": 0.16, "largest_longitudinal_d_pC_per_N": 2.5, "largest_shear_d_pC_per_N": 4.4, "size_of_hydrostatic_d_pC_per_N": 0.5, "largest_longitudinal_g_mV_m_per_N": 24.5, "largest_thickness_coupling_k2_percent": 0.2, "largest_shear_thickness_coupling_k2_percent": 0.6, "largest_clamped_film_e31f_C_per_m2": 0.16, "largest_harvesting_figure_GPa": 0.2, "e_C_per_m2": {"e11": -0.01, "e12": -0.02, "e13": -0.05, "e15": 0.14, "e24": -0.14, "e26": -0.02, "e31": 0.01, "e32": -0.06, "e33": 0.04, "e35": -0.02}, "d_pC_per_N": {"d11": 0.2, "d12": 0.2, "d13": -1.0, "d15": 4.1, "d24": -4.2, "d26": -1.5, "d31": -0.2, "d32": -1.3, "d33": 1.5, "d35": -0.7}, "elastic_constants_GPa": {"C11": 107, "C12": 34.7, "C13": 51.3, "C22": 104, "C23": 53.2, "C33": 78.9, "C44": 34.5, "C55": 34.6, "C66": 16.2, "C15": 0.6, "C25": -0.3, "C35": 0.6, "C46": -0.8}}, "structure": {"cell": {"a": 8.287, "b": 8.237, "c": 6.878, "beta": 126.03}, "sites": [["Cu", "4b", 0, 0.2373, 0], ["Cd", "2a", 0.4943, 0, 0.4776], ["Si", "2a", 0.9767, 0, 0.4798], ["Te", "2a", 0.3524, 0, 0.7599], ["Se", "2a", 0.8913, 0, 0.7448], ["Se", "4b", 0.3576, 0.2779, 0.2237]], "relaxed_in": "r²SCAN", "starting_structure": "a calculated one from the Open Quantum Materials Database"}, "ground_state": {"method": "r²SCAN", "program": "dft", "energy_above_hull_meV_per_atom": 21, "magnetic_order": "none"}, "notes_on_the_results": {"notes": ["The longitudinal e is largest in size along (x, y, z) = (−0.75, 0.00, 0.66), at +0.16 C/m². Of that, −0.67 comes from the electrons with the atoms held, and +0.83 from the atoms' shifts.", "A plate's most nearly longitudinal thickness vibration has a coupling k² of up to 0.2%, with the plate's normal along (x, y, z) = (−0.72, 0.00, 0.69). Along it, the static permittivity with the cell held is 11.6, and the stiffness against stretching is 106 GPa. A shear thickness vibration's k² is up to 0.6%, with the normal along (x, y, z) = (−0.99, 0.00, 0.11). Its motion is along (x, y, z) = (0.12, 0.00, 0.99), with an e of 0.14 C/m² in size and a stiffness at zero field of 33.9 GPa. The static permittivity along that normal is 11.9.", "In a film that its substrate holds in the plane, the transverse coefficient e₃₁,f, which is the charge on its faces for a stretch in the plane, is up to 0.16 C/m² in size, with the film's normal along (x, y, z) = (0.00, 0.79, 0.61). With that normal, e₃₁,f is +0.16 C/m² for a stretch along (x, y, z) = (0.08, −0.61, 0.79), against +0.05 for one across that. Of the +0.16, −0.59 comes from the electrons with the atoms held, and +0.75 from the atoms' shifts. The harvesting figure e₃₁,f²/ε is up to 0.2 GPa, with the normal along (x, y, z) = (0.00, 0.79, 0.61), where the film's relative permittivity is 11.7.", "In size, the largest longitudinal d is 2.5 pC/N, along c, which is (x, y, z) = (−0.59, 0.00, 0.81). The largest voltage coefficient g of a plate with electrodes on its faces, which is d over the free crystal's permittivity, both along its normal, is 24.5 mV m/N, along c, which is (x, y, z) = (−0.59, 0.00, 0.81). The largest shear coefficient of any cut is 4.4 pC/N in size, with the field along b, and the shear in a plane that contains the field. The hydrostatic coefficient, which is the polarisation that an equal pressure on all sides gives, is 0.5 pC/N in size.", "The electrons' and the atoms' parts largely cancel, so e and the figures that follow from it are rough."]}, "run_times": {"this_property": ["r²SCAN DFPT Γ-point phonons, permittivity and Born charges with their ground state (8 atoms, 200 k-points, further k-points of its own for the field's response): 3.0 min on 16 vCPUs (AMD EPYC).", "r²SCAN single point with Berry-phase polarisation, 9 runs (8 atoms, 448 k-points): 47 to 82 s each on 16 vCPUs (AMD EPYC), summing to 9.5 min.", "Together these used 3.3 vCPU-hours."]}}